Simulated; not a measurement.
{"formula": "BaTiSe3", "space_group": "P6_3/mmc", "property": "Bader charges", "method": {"name": "r²SCAN+rVV10, with Bader's analysis of the density", "program": "our DFT code", "known_error": "In our tests on over 100 crystals, our DFT code's and VASP's mean charges of an element differed by 0.01 e in the median, and by about 0.3 e at most, in perchlorates, where our DFT code's match a calculation with all the electrons."}, "notes": ["A Bader charge is not an oxidation state: in a salt it's usually smaller, and in an alloy it also counts how the atoms share the space.", "Our own script averages the atoms' charges, and gives any maximum of the density on a bond between two like atoms of a non-metal or metalloid to those atoms.", "Electrons between the atoms, as in an electride, count as an atom's unless the density has a maximum there."], "values": {"mean_charges_e": {"Ba": 1.52, "Ti": 1.7, "Se": -1.07}, "mean_basin_volumes_Å3": {"Ba": 27.3, "Ti": 9.4, "Se": 30.6}}, "structure": {"cell": {"a": 7.027, "c": 6.007}, "sites": [["Ba", "2c", "1/3", "2/3", 0.25], ["Ti", "2a", 0, 0, 0], ["Se", "6h", 0.8306, 0.6612, 0.25]], "relaxed_in": "r²SCAN+rVV10", "starting_structure": "a calculated one from the Materials Project"}, "ground_state": {"method": "r²SCAN+rVV10", "program": "our DFT code", "energy_above_hull_meV_per_atom": 5, "magnetic_order": "none"}, "run_times": {"this_property": ["Our DFT code, r²SCAN+rVV10 single point with Bader charges (10 atoms, 392 k-points): 25 s on 4 vCPUs (AMD EPYC)."]}}